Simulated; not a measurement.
{"formula": "KLuW2O8", "space_group": "C2/c", "property": "the electronic and static permittivities, Born charges and optical vibrations at Γ", "method": {"name": "the dielectric response, starting from the crystal as relaxed in BLYP", "program": "our DFT code", "run_in": "BLYP", "as_run": ["Our DFT code calculated the response to a field and the vibrations at Γ by perturbation theory in BLYP, for the relaxed crystal. The k-mesh may be coarse for the vibrations. It wasn't refined further, since a small error in their forces would change the static permittivity by under 4%."], "by_quantity": ["birefringence: BLYP, of the electrons alone, at long wavelengths; in size", "refractive index: BLYP, of the electrons alone, at long wavelengths"], "in_general": "Perturbation theory gives the electronic permittivity and, except in most magnets, the Born charges. Where it can't take the ground state's functional, another stands in. Harmonic vibrations give the ions' part. Against measurements, r²SCAN's electronic permittivity was typically 5% off (HSE06's 2%), at worst 31% high or 66% low, and the top frequency 3%. Across 120 crystals, r²SCAN's static permittivity was typically 4% off below 20, and 21% above. Our DFT code gives the electrons' response and force constants. A repeat uses VASP. Our own scripts take slopes where runs give only forces or Berry phases, impose symmetry and sum rules, find the modes, and apply Gonze and Lee's formulas."}, "notes": ["Our DFT code calculated the response to a field and the vibrations at Γ by perturbation theory in BLYP, for the relaxed crystal. The k-mesh may be coarse for the vibrations. It wasn't refined further, since a small error in their forces would change the static permittivity by under 4%."], "values": {"electronic_permittivity": 4.23, "static_permittivity": 13.8, "refractive_index": 2.056, "birefringence": 0.102, "lowest_optical_vibration_at_Γ_in_cm⁻¹": 52, "highest_vibration_at_Γ_without_the_longitudinal_shift_in_cm⁻¹": 891, "highest_vibration_at_Γ_with_the_longitudinal_shift_in_cm⁻¹": 891}, "structure": {"cell": {"a": 11.096, "b": 10.464, "c": 7.694, "beta": 131.71}, "sites": [["K", "4e", 0, 0.2051, 0.25], ["Lu", "4e", 0, 0.7761, 0.25], ["W", "8f", 0.1967, 0.4965, 0.2332], ["O", "8f", 0.0152, 0.3906, 0.9576], ["O", "8f", 0.1392, 0.0966, 0.701], ["O", "8f", 0.1916, 0.4255, 0.4419], ["O", "8f", 0.2051, 0.1476, 0.1139]], "relaxed_in": "BLYP", "starting_structure": "a measured one from the Crystallography Open Database"}, "notes_on_the_results": {"notes": ["Electronic permittivity ε∞, with the ions held: 4.00 along b, and from 4.27 to 4.41 in the plane of a and c, with a mean of 4.23. Well below the gap and above the vibrations, the mean gives a refractive index of 2.056, and the birefringence is 0.102.", "Born charges in e, as means over directions, with their range over an element's sites: K +1.26, Lu +4.73, W +5.61, O −2.39 to −1.97.", "Static permittivity, with the ions free and the cell held: 12.7 along b, and from 12.8 to 16.1 in the plane of a and c, with a mean of 13.8. Of the 9.61 that the ions add to the mean, 1.25 comes from the vibration at 140 cm⁻¹ (kinetic energy 51% K, 22% W, 15% Lu and 13% O), 1.25 from that at 128 cm⁻¹ (43% K, 29% Lu, 15% W and 13% O) and 0.95 from that at 259 cm⁻¹ (85% O and 15% W). The lowest vibration that adds 0.1 or more is at 96 cm⁻¹ (44% W, 38% Lu and 13% K), and adds 0.14. The polar vibrations' mean frequency, weighted by what each adds and taken over inverse squares, is 166 cm⁻¹.", "Optical vibrations at Γ, without the longitudinal shift, run from 52 to 891 cm⁻¹, and number 69. The lowest one's kinetic energy is 50% Lu and 39% W, and the highest one's 97% O. With the field that a long polar wave brings, the polar vibrations reach 889 cm⁻¹ at most, so the highest frequency is still the 891 of one that isn't polar."]}, "run_times": {"this_calculation": ["Our DFT code, BLYP DFPT Γ-point phonons, permittivity and Born charges with their ground state (24 atoms, 3×3×3 k-mesh, further k-points of its own for the field's response): 41 s on 16 vCPUs (Intel Xeon)."]}}